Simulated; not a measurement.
{"formula": "SrMgSn", "space_group": "Pnma", "property": "phonon spectrum", "method": {"name": "harmonic phonons by finite displacements in r²SCAN", "program": "The DFT code for the forces and phonopy 4.13 for the interpolation, with our own scripts for the force constants and sums", "known_error": "In our tests on crystals that r²SCAN makes metals without moments, the entropy at 298 K was typically 2% from the measured one and at worst 13% too low (13 crystals), the highest optical frequency at Γ, without any longitudinal shift, typically 4% and at worst 14% (14), and the zone's boundary wasn't tested."}, "notes": ["The force constants are from frozen waves at 9 distinct wavevectors, on a superlattice that is at least 19 Å across.", "The electrons are smeared by 0.15 eV, which weakens any anomaly that comes from the Fermi surface.", "The sums over the modes are given whether or not the crystal survives to each temperature, and leave out anharmonicity, thermal expansion and the electrons' part.", "The k-points can move a metal's low modes far: in our tests a denser mesh raised one by half in one metal, and made a large imaginary one real in another.", "An instability that the Fermi surface causes between the calculated wavevectors could be missed, as could a weak one to a uniform strain.", "The Debye temperature is that of a Debye spectrum with the same mean frequency, and can lie far from the usual one, which rests on the sound waves.", "The dispersion's lines are in the reciprocal axes of the conventional cell, and run from Γ up to the wave that doubles the primitive cell. A point with * is interpolated, which is least sure for the lowest branches, and can make a real mode imaginary.", "Wavevectors q are in the reciprocal axes of the conventional cell.", "The values leave out spin–orbit coupling."], "caution": "Some of these results are doubtful; see the notes after them.", "values": {"has_imaginary_modes": false, "highest_frequency_cm-1": 239, "optical_frequencies_at_gamma_cm-1": [62, 80, 82, 83, 83, 84, 85, 92, 93, 98, 100, 101, 103, 103, 106, 109, 113, 113, 114, 121, 125, 165, 179, 184, 192, 211, 215, 218, 220, 223, 227, 229, 231], "frequencies_at_zone_boundary_cm-1": {"q = (0, 0, 1/2)": [45, 45, 52, 52, 67, 67, 86, 86, 87, 87, 95, 95, 98, 98, 99, 99, 103, 103, 113, 113, 118, 118, 127, 127, 168, 168, 185, 185, 214, 214, 220, 220, 222, 222, 235, 235], "q = (1/2, 0, 0)": [45, 45, 52, 52, 69, 69, 80, 80, 87, 87, 92, 92, 98, 98, 98, 98, 108, 108, 109, 109, 113, 113, 129, 129, 177, 177, 191, 191, 214, 214, 218, 218, 222, 222, 239, 239], "q = (1/2, 0, 1/2)": [59, 59, 62, 62, 65, 65, 73, 73, 87, 87, 94, 94, 101, 101, 103, 103, 104, 104, 111, 111, 116, 116, 118, 118, 172, 172, 186, 186, 215, 215, 219, 219, 224, 224, 235, 235], "q = (0, 1/2, 1/2)": [65, 65, 70, 70, 81, 81, 83, 83, 89, 89, 92, 92, 96, 96, 99, 99, 110, 110, 112, 112, 120, 120, 125, 125, 172, 172, 179, 179, 210, 210, 211, 211, 224, 224, 239, 239], "q = (0, 1/2, 0)": [66, 66, 78, 78, 80, 80, 82, 82, 91, 91, 94, 94, 98, 98, 104, 104, 107, 107, 113, 113, 115, 115, 122, 122, 173, 173, 176, 176, 208, 208, 214, 214, 224, 224, 226, 226], "q = (1/2, 1/2, 0)": [67, 67, 67, 67, 80, 80, 80, 80, 95, 95, 95, 95, 102, 102, 102, 102, 112, 112, 112, 112, 118, 118, 118, 118, 176, 176, 176, 176, 210, 210, 210, 210, 228, 228, 228, 228], "q = (1/2, 1/2, 1/2)": [68, 68, 68, 68, 82, 82, 82, 82, 86, 86, 86, 86, 95, 95, 95, 95, 114, 114, 114, 114, 123, 123, 123, 123, 178, 178, 178, 178, 210, 210, 210, 210, 233, 233, 233, 233]}, "dispersion_cm-1": {"(ζ, 0, 0)": {"ζ = 0": [0, 0, 0, 62, 80, 83, 83, 83, 84, 85, 92, 93, 98, 100, 101, 103, 103, 106, 109, 113, 113, 114, 121, 125, 165, 179, 184, 192, 211, 215, 218, 220, 223, 227, 229, 231], "ζ = 1/4*": [25, 27, 43, 58, 70, 73, 75, 85, 88, 88, 94, 96, 96, 98, 99, 103, 103, 105, 111, 113, 113, 116, 123, 127, 169, 178, 185, 193, 212, 215, 217, 221, 222, 223, 233, 237], "ζ = 1/2": [45, 45, 52, 52, 69, 69, 80, 80, 87, 87, 92, 92, 98, 98, 98, 98, 108, 108, 109, 109, 113, 113, 129, 129, 177, 177, 191, 191, 214, 214, 218, 218, 222, 222, 239, 239]}, "(0, ζ, 0)": {"ζ = 0": [0, 0, 0, 62, 80, 83, 83, 83, 84, 85, 92, 93, 98, 100, 101, 103, 103, 106, 109, 113, 113, 114, 121, 125, 165, 179, 184, 192, 211, 215, 218, 220, 223, 227, 229, 231], "ζ = 1/4*": [43, 50, 59, 74, 75, 81, 85, 86, 89, 91, 91, 92, 96, 97, 102, 107, 107, 108, 111, 114, 116, 117, 122, 124, 170, 177, 179, 180, 210, 210, 211, 218, 219, 225, 227, 230], "ζ = 1/2": [66, 66, 78, 78, 80, 80, 82, 82, 91, 91, 94, 94, 98, 98, 104, 104, 107, 107, 113, 113, 115, 115, 122, 122, 173, 173, 176, 176, 208, 208, 214, 214, 224, 224, 226, 226]}, "(0, 0, ζ)": {"ζ = 0": [0, 0, 0, 62, 80, 83, 83, 83, 84, 85, 92, 93, 98, 100, 101, 103, 103, 106, 109, 113, 113, 114, 121, 125, 165, 179, 184, 192, 211, 215, 218, 220, 223, 227, 229, 231], "ζ = 1/4*": [25, 28, 34, 66, 72, 72, 81, 84, 89, 91, 93, 93, 97, 97, 99, 101, 105, 107, 108, 114, 115, 118, 123, 125, 165, 177, 181, 190, 211, 217, 218, 218, 222, 224, 232, 233], "ζ = 1/2": [45, 45, 52, 52, 67, 67, 86, 86, 87, 87, 95, 95, 98, 98, 99, 99, 103, 103, 113, 113, 118, 118, 127, 127, 168, 168, 185, 185, 214, 214, 220, 220, 222, 222, 235, 235]}}, "density_of_states": {"bin_width_cm-1": 20, "percent_of_modes": [0, 1, 4, 12, 23, 22, 5, 0, 8, 4, 11, 11]}, "mean_frequency_cm-1": 131, "mean_frequency_by_element_cm-1": {"Sr": 100, "Mg": 195, "Sn": 98}, "debye_temperature_of_the_mean_frequency_K": 251, "widest_gap_cm-1": 36, "branch_groups": [{"branches": 24, "range_cm-1": [0, 129], "kinetic_energy_percent": {"Sr": 48, "Sn": 47}}, {"branches": 4, "range_cm-1": [165, 193], "kinetic_energy_percent": {"Mg": 89}}, {"branches": 8, "range_cm-1": [207, 239], "kinetic_energy_percent": {"Mg": 90}}], "zero_point_energy_meV_per_atom": 24.3, "vibrational_free_energy_meV_per_atom": {"50 K": 24, "100 K": 18, "200 K": -6, "298 K": -42, "600 K": -194, "1000 K": -457}, "vibrational_entropy_J_per_K_mol_atoms": {"50 K": 5.3, "100 K": 15.4, "200 K": 30.0, "298 K": 39.4, "600 K": 56.4, "1000 K": 69.1}, "isochoric_heat_capacity_J_per_K_mol_atoms": {"50 K": 10.3, "100 K": 18.5, "200 K": 22.9, "298 K": 24.0, "600 K": 24.7, "1000 K": 24.9}, "isochoric_specific_heat_at_298_K_J_per_g_K": 0.312, "mean_on_site_force_constant_N_per_m": {"Sr": 56, "Mg": 57, "Sn": 75}, "rms_displacement_along_one_axis_at_298_K_Å": {"Sr": 0.107, "Mg": 0.113, "Sn": 0.097}, "rms_displacement_along_one_axis_at_0_K_Å": {"Sr": 0.046, "Mg": 0.063, "Sn": 0.04}, "rms_displacement_by_axis_at_298_K_Å": {"Sr": {"a": 0.104, "b": 0.106, "c": 0.112}, "Mg": {"a": 0.12, "b": 0.107, "c": 0.11}, "Sn": {"a": 0.099, "b": 0.089, "c": 0.102}}}, "structure": {"cell": {"a": 8.209, "b": 4.888, "c": 8.856}, "sites": [["Sr", "4c", 0.0109, 0.25, 0.1895], ["Mg", "4c", 0.1474, 0.25, 0.5678], ["Sn", "4c", 0.2788, 0.25, 0.8931]], "relaxed_in": "r²SCAN", "starting_structure": "a measured one from the Crystallography Open Database"}, "ground_state": {"method": "r²SCAN", "program": "dft", "energy_above_hull_meV_per_atom": 0, "magnetic_order": "none"}, "notes_on_the_results": {"notes": ["The zone's boundary is listed only where a wave doubles the cell. The softest mode there has 51% of its kinetic energy on Sn and 41% on Sr, and moves the atoms mostly along a.", "It's calculated as a metal, without LO–TO splitting, so if the real crystal has a gap, the top of each band of modes may be too low.", "The remaining notes are on the crystal's structure and ground state.", "The ground state's bands, in r²SCAN, touch or overlap only slightly, and that functional can close a real gap."]}, "run_times": {"this_property": ["r²SCAN single point, 69 runs: from 16 s (12 atoms, 256 k-points) to 3.3 min (48 atoms, 64 k-points) on 16 vCPUs, summing to 96 min.", "phonopy, phonon spectrum and thermal properties from given force constants (12 atoms): 2 s on 4 vCPUs (AMD EPYC).", "phonopy, phonon density of states from given force constants (12 atoms): 1 s on 4 vCPUs (AMD EPYC).", "phonopy, phonon dispersion from given force constants (12 atoms): 1 s on 4 vCPUs (AMD EPYC).", "Together these used 25 vCPU-hours."]}}